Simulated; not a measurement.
{"formula": "Nd2Zn15Ge2", "space_group": "R-3m", "property": "electric field gradients and quadrupole couplings", "method": {"name": "r²SCAN", "program": "our DFT code", "known_error": "In our tests on 74 crystals, 83 quadrupole couplings of various elements lay typically 10% from the measured ones, and within 25% four times in five, though small ones can be far off."}, "notes": ["The gradients are for atoms at rest. Vzz is the tensor's principal value of largest size. A coupling is the size of eQVzz/h, for the isotope's tabulated quadrupole moment Q (Stone, IAEA, INDC(NDS)-0833, 2021). A site's number counts its element's sites in the structure's order.", "In our tests on five metals of lanthanides with 4f in the core, each relaxed in both codes, our DFT code's and VASP's gradients at atoms other than the lanthanide and Pt differed by up to a quarter, and small ones and their asymmetries by more.", "Any hyperfine field from the 4f moments of Nd is left out.", "The remaining notes are on the crystal's structure and ground state.", "Nd is calculated as trivalent, with its 4f electrons held in the core, so their moment and levels are left out. Its PAW file is pslibrary's, regenerated with an added f projector that was set by agreement with VASP."], "caution": "Some of these results are doubtful; see the notes after them.", "values": {"sites": {"Nd": {"Vzz_1e21_V_per_m2": null}, "Zn1": {"Vzz_1e21_V_per_m2": -3.44, "asymmetry": 0.85, "Vzz_axis": "at 37° to its shortest bond (to Zn)", "isotope": "67Zn", "quadrupole_coupling_size_MHz": 10.1, "highest_NQR_line_MHz": 2.75}, "Zn2": {"Vzz_1e21_V_per_m2": 3.57, "asymmetry": 0.49, "Vzz_axis": "at right angles to c", "isotope": "67Zn", "quadrupole_coupling_size_MHz": 10.5, "highest_NQR_line_MHz": 3.02}, "Zn3": {"Vzz_1e21_V_per_m2": 1.73, "asymmetry": 0.65, "Vzz_axis": "at 64° to its shortest bond (to Zn)", "isotope": "67Zn", "quadrupole_coupling_size_MHz": 5.09, "highest_NQR_line_MHz": 1.43}, "Ge": {"Vzz_1e21_V_per_m2": -6.73, "asymmetry": 0.0, "isotope": "73Ge", "quadrupole_coupling_size_MHz": 31.9, "highest_NQR_line_MHz": 5.32}}}, "structure": {"cell": {"a": 9.184, "c": 12.744}, "sites": [["Nd", "6c", 0, 0, 0.3331], ["Zn", "9d", 0.5, 0, 0.5], ["Zn", "18f", 0.3132, 0, 0], ["Zn", "18h", 0.1603, 0.8397, 0.4919], ["Ge", "6c", 0, 0, 0.0986]], "relaxed_in": "r²SCAN", "starting_structure": "a measured one from the Crystallography Open Database"}, "ground_state": {"method": "r²SCAN", "program": "our DFT code", "energy_above_hull_meV_per_atom": 74, "magnetic_order_without_4f_moments": "none"}, "notes_on_the_results": {"notes": ["In 10²¹ V/m², Vzz comes out as +2.4 (asymmetry 0.00) at Nd. That isn't given as a value, since the 4f electrons are frozen as a round shell, which leaves out their own gradient.", "At Ge, a coarser mesh of k-points may change the gradient by up to a quarter, or by 0.04 × 10²¹ V/m² where it is small.", "Where the asymmetry is near 1, Vzz's sign and axis say little."]}, "run_times": {"this_property": ["Our DFT code, r²SCAN single point with electric field gradients, 2 runs (19 atoms): 24 s (400 k-points) and 28 s (720 k-points) on 16 vCPUs (AMD EPYC)."]}}